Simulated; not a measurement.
{"formula": "CsPbInSe3", "space_group": "Cmcm", "property": "electric field gradients and quadrupole couplings", "method": {"name": "r²SCAN+rVV10", "program": "dft", "known_error": "In our tests on 74 crystals, 83 quadrupole couplings of various elements lay typically 10% from the measured ones, and within 25% four times in five, though small ones can be far off."}, "notes": ["The gradients are for atoms at rest. Vzz is the tensor's principal value of largest size. A coupling is the size of eQVzz/h, for the isotope's tabulated quadrupole moment Q (Stone, IAEA, INDC(NDS)-0833, 2021). A site's number counts its element's sites in the structure's order.", "Spin–orbit coupling is left out, which can move the gradients at and beside Pb and In. In our tests it moved some heavy elements' by next to nothing, and Bi's in Bi₂Se₃ by over half.", "We haven't compared a gradient at Pb with measurement, so the known error doesn't cover it."], "caution": "The crystal's structure or ground state is in some doubt; see the notes after the results.", "values": {"sites": {"Cs": {"Vzz_1e21_V_per_m2": 3.18, "asymmetry": 0.19, "isotope": "133Cs", "quadrupole_coupling_size_MHz": 0.264, "highest_NQR_line_MHz": 0.056}, "Pb": {"Vzz_1e21_V_per_m2": 13.1, "asymmetry": 0.14}, "In": {"Vzz_1e21_V_per_m2": -12.3, "asymmetry": 0.35, "Vzz_axis": "along c", "isotope": "115In", "quadrupole_coupling_size_MHz": 230, "highest_NQR_line_MHz": 38.0}, "Se1": {"Vzz_1e21_V_per_m2": 12.8, "asymmetry": 0.17}, "Se2": {"Vzz_1e21_V_per_m2": 21.6, "asymmetry": 0.13}}}, "structure": {"cell": {"a": 4.342, "b": 15.983, "c": 11.756}, "sites": [["Cs", "4c", 0, 0.2628, 0.25], ["Pb", "4a", 0, 0, 0], ["In", "4c", 0, 0.5466, 0.25], ["Se", "4c", 0, 0.9448, 0.25], ["Se", "8f", 0, 0.371, 0.5645]], "relaxed_in": "r²SCAN+rVV10", "starting_structure": "a calculated one from the Open Quantum Materials Database"}, "ground_state": {"method": "r²SCAN+rVV10", "program": "dft", "energy_above_hull_meV_per_atom": 59, "magnetic_order": "none"}, "notes_on_the_results": {"notes": ["By Löwdin's projections, In's p orbital along the axis of Vzz holds 0.57 electrons, and the two across it 0.52 each on average. These counts move charge from anions to cations, so they compare only between sites with like neighbours, and to about 0.03 electron. In our tests an imbalance of under 0.2 electron followed the gradient poorly.", "The remaining notes are on the crystal's structure and ground state.", "Spin–orbit coupling narrows the gap in r²SCAN+rVV10 little, if at all. In our tests on such compounds of Pb, Bi or Po, that gap was typically 20 to 30% narrower than HSE06's, which may itself be too wide."]}, "run_times": {"this_property": ["r²SCAN+rVV10 single point with electric field gradients (12 atoms, 120 k-points): 71 s on 4 vCPUs (Intel Xeon).", "r²SCAN+rVV10 single point (12 atoms, 120 k-points): 38 s on 4 vCPUs (Intel Xeon).", "Together these used 7.3 vCPU-minutes."]}}